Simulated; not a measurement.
{"formula": "Sr3In3Al", "space_group": "C2/m", "property": "plasma frequency and Fermi velocity", "method": {"name": "r²SCAN", "program": "The DFT code and BoltzTraP2 26.3.1", "known_error": "In our tests on 28 metals, its plasma frequencies missed the measured ones by 13% in the median and were mostly too high, most of all in the magnets Fe and FeSn, at 1.7 and 2.6 times the measured."}, "notes": ["BoltzTraP2 interpolated the bands from 1009 irreducible k-points. The sums over the Fermi surface are at 300 K, without spin–orbit coupling. The plasma frequency is Drude's, unscreened. All electrons are taken to have one mean free path λ, which isn't calculated. Correlations that make electrons heavier are left out."], "values": {"plasma_frequency_eV": 2.54, "rms_fermi_velocity_1e5_m_per_s": 3.48, "resistivity_times_mean_free_path_1e-16_ohm_m2": 29.4, "lowest_plasma_frequency_eV": 1.5, "highest_plasma_frequency_eV": 3.6, "resistivity_times_mean_free_path_along_best_axis_1e-16_ohm_m2": 15.4, "resistivity_times_mean_free_path_along_worst_axis_1e-16_ohm_m2": 68.9}, "structure": {"cell": {"a": 12.243, "b": 4.769, "c": 16.558, "beta": 110.19}, "sites": [["Sr", "4i", 0.0297, 0, 0.3862], ["Sr", "4i", 0.1061, 0, 0.9211], ["Sr", "4i", 0.2469, 0, 0.2326], ["In", "4i", 0.3569, 0, 0.4623], ["In", "4i", 0.391, 0, 0.9226], ["In", "4i", 0.4604, 0, 0.7632], ["Al", "4i", 0.2643, 0, 0.6064]], "relaxed_in": "r²SCAN", "starting_structure": "a calculated one from the Alexandria database"}, "ground_state": {"method": "r²SCAN", "program": "dft", "energy_above_hull_meV_per_atom": 15, "magnetic_order": "none"}, "notes_on_the_results": {"notes": ["The plasma frequency is 3.60 eV along b, 2.04 at 7° from the normal to the ab plane and 1.50 at 7° from a, with a root mean square of 2.54. On their own k-mesh, these sums have 0.66 states per eV and atom at the Fermi level.", "The resistivity times λ is 15.4 × 10⁻¹⁶ Ω m² along b, 44.1 at 2° from the normal to the ab plane and 68.9 at 2° from a, with a harmonic mean of 29.4."]}, "run_times": {"this_property": ["r²SCAN single point with band energies, 7 runs (14 atoms, 120 k-points): from 17 s (bands at 58 k-points) to 70 s (bands at 1,009 k-points) on 16 vCPUs (AMD EPYC), summing to 5.3 min.", "BoltzTraP2, band interpolation and Boltzmann transport, 4 runs (14 atoms, 8 bands): from 3 s (58 irreducible k-points) to 7 s (1,009 irreducible k-points) on 4 vCPUs (AMD EPYC), summing to 16 s.", "Together these used 86 vCPU-minutes."]}}